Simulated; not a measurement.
{"formula": "SrCoGe2", "space_group": "Cmcm", "property": "relaxed structure and formation energy", "method": {"name": "r²SCAN", "program": "dft", "known_error": "On magnetic metals in our tests, it missed measured formation enthalpies by 0.08 eV per atom and volumes by 2% on average. Its competing phases and elements may have used any of our builds. Put on one zero, their energies agreed within 0.13 meV per atom in nine of ten, but about one magnetic run in fifty ended in another state."}, "notes": ["The hull is built from a list of measured and predicted phases of these elements, in the same method. Most of those were relaxed by a learned potential and then loosely by DFT, which in a few left the potential's cell as it was.", "In our tests the cohesive energies of 22 transition metals missed by 0.4 eV per atom on average, and a compound carries its elements' errors in proportion.", "The states at the Fermi level are averaged over about 0.1 eV.", "The formation energy is relative to fcc Sr (ferromagnetic in r²SCAN, unlike the real metal; the moments lower that metal by about 8 meV per Sr atom), ferromagnetic fcc Co (lower in r²SCAN than its usual form) and diamond Ge.", "r²SCAN puts the magnetic metals Cr, Fe and Co too low in energy beside many of their compounds, so one that has been made can seem unstable, most of all where that element is among its competing phases. In our tests, the formation energies of CoSb, Co₂P, Zr₂Co, HfCo₂, FeGe, FeSi and Cr₃Si lay about 0.1 to 0.2 eV per atom above measured ones, but those of Pt's alloys with Cr or Fe (CrPt₃, FePt, FePt₃ and Fe₃Pt) lay about as far below."], "caution": "Some of these results are doubtful; see the notes after them.", "values": {"formation_energy_eV_per_atom": -0.357, "energy_above_hull_meV_per_atom": 84, "cohesive_energy_eV_per_atom": 3.93, "band_gap_eV": 0.0, "states_at_fermi_level_per_eV_per_atom": 0.48, "unenhanced_sommerfeld_coefficient_mJ_per_K2_per_mol_of_atoms": 1.13, "density_g_per_cm3": 6.24, "volume_Å3_per_atom": 19.41, "magnetic_order": "antiferromagnetic", "kind_of_order_is_decided_in_this_method": false, "net_moment_μB_per_formula_unit": 0.0, "dimensions_of_bonding": 3, "is_polar": false, "nearest_neighbours_Å": {"Co–Ge": 2.42, "Sr–Ge": 3.16}, "neighbours": {"Sr": "10 Ge (4 at 3.16, 2 at 3.45 and 4 at 3.55 Å), 3 Co (1 at 3.17 and 2 at 3.30 Å) and 4 Sr (2 at 3.64 and 2 at 3.91 Å) [2 more Co at 3.90 Å]", "Co": "6 Ge (4 at 2.42 and 2 at 2.44 Å) and 3 Sr (1 at 3.17 and 2 at 3.30 Å)", "Ge": "3 Co (2 at 2.42 and 1 at 2.44 Å), 3 Ge (1 at 2.66 and 2 at 2.77 Å) and 5 Sr (2 at 3.16, 1 at 3.45 and 2 at 3.55 Å)"}, "shortest_distances_of_other_pairs_Å": {"Co–Co": 3.91}, "lowest_mixture_of_other_formulas": [{"formula": "SrCo2Ge2", "space_group": "I4/mmm", "share_of_atoms": 0.625, "formation_energy_eV_per_atom": -0.362, "structure_is_from": "the Materials Project"}, {"formula": "SrGe2", "space_group": "P-3m1", "share_of_atoms": 0.375, "formation_energy_eV_per_atom": -0.572, "structure_is_from": "the Materials Project"}], "energy_above_that_mixture_meV_per_atom": 84}, "structure": {"cell": {"a": 3.912, "b": 11.647, "c": 6.818}, "sites": [["Sr", "4c", 0, 0.0549, 0.25], ["Co", "4c", 0, 0.7828, 0.25], ["Ge", "8f", 0, 0.3279, 0.0546]], "relaxed_in": "r²SCAN", "before_relaxation": {"source": "a guess, made by putting other elements into a known structure and scaling its cell", "space_group": "Cmcm", "cell": {"a": 4.01, "b": 9.974, "c": 7.749}, "sites": [["Sr", "4c", 0, 0.0638, 0.25], ["Co", "4c", 0, 0.7833, 0.25], ["Ge", "8f", 0, 0.3529, 0.0466]]}}, "notes_on_the_results": {"notes": ["DFT reaches this structure both by itself and after a learned potential has taken the relaxation's first steps. No distortion of lower symmetry was looked for, except any that an order of spins or orbitals brings, so the crystal may be unstable against one.", "The crystal's relaxation moved far from the starting structure.", "Another structure of this formula, one built by analogy with a form of SrNiGe₂, in space group Cmcm too but with its atoms arranged differently, lies 22 meV per atom below the crystal. That structure has a formation energy of −0.378 eV per atom and 19.6 Å³ per atom, and is listed with 8 atoms in its primitive cell. On its own mesh of k-points, that structure's gap is zero in r²SCAN.", "The magnetic order is undecided, since the lowest states are too close to rank with confidence. Only some starts reach its moments, and DFT often gives such a metal moments that the real one lacks, so this one's may not be real."]}, "run_times": {"relaxation_and_ground_state": ["The learned potential PET-OMat, first guess at the structure, which DFT may not use (8 atoms): 7 s on 4 vCPUs (AMD EPYC).", "r²SCAN single point, 16 runs (8 atoms): from 10 s (216 k-points, light settings) to 59 s (225 k-points, spin-polarised, light settings) on 4 vCPUs (Intel Xeon), summing to 6.1 min.", "r²SCAN single point, 11 runs (16 atoms, spin-polarised): from 7 s (120 k-points, light settings) to 35 s (150 k-points, light settings) on 16 vCPUs, summing to 3.2 min.", "r²SCAN relaxation, 5 runs (8 atoms): from 7 s (240 k-points, 2 steps) to 31 s (540 k-points, 5 steps) on 16 vCPUs, summing to 75 s.", "r²SCAN relaxation (8 atoms, 96 k-points, 3 steps): 14 s on 4 vCPUs (Intel Xeon).", "r²SCAN single point with band energies (16 atoms, 270 k-points, bands at 150 k-points, spin-polarised): 34 s on 16 vCPUs (AMD EPYC).", "Together these used 1.8 vCPU-hours."]}}